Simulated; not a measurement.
{"formula": "NaBH4", "space_group": "P4_2/nmc", "property": "the elastic constants, and the bulk, shear and Young's moduli", "method": {"name": "small strains, starting from the crystal as relaxed in revTPSS", "program": "VASP 6.6.1", "run_in": "revTPSS", "as_run": ["VASP strained the relaxed crystal, in revTPSS."], "by_quantity": ["elastic constant C₁₁, elastic constant C₁₂, elastic constant C₁₃, elastic constant C₃₃, elastic constant C₄₄, elastic constant C₆₆: revTPSS; in the model cell's axes, which needn't be the real crystal's"], "in_general": "The cell is strained slightly along each independent direction, its atoms are relaxed, and the elastic constants are read from the stresses, in the ground state's own method and magnetic order. The moduli are Hill's means for a dense polycrystal at 0 K. They say how a perfect crystal gives at first, and nothing of when it yields or breaks. Our DFT code, VASP or ABINIT gives the forces and stresses, and our own scripts fit the constants to them. Outside our DFT code they also relax the atoms, and they correct VASP's stress for its cutoff.", "caveats": ["At room temperature it is cubic, with its BH₄ ions oriented at random. This is the ordered tetragonal form that it takes when cold."]}, "notes": ["VASP strained the relaxed crystal, in revTPSS."], "values": {"bulk_modulus_in_GPa": 19, "shear_modulus_in_GPa": 11, "Young's_modulus_in_GPa": 27}, "structure": {"origin_choice": 2, "cell": {"a": 4.324, "c": 5.815}, "sites": [["Na", "2a", 0.75, 0.25, 0.75], ["B", "2b", 0.75, 0.25, 0.25], ["H", "8g", 0.25, 0.518, 0.6292]], "relaxed_in": "revTPSS", "starting_structure": "a calculated one from the Materials Project"}, "notes_on_the_results": {"notes": ["Elastic constants in GPa (atoms relaxed under strains of about 1%, x along a and y in the plane of a and b): C₁₁ = 39.3, C₁₂ = 5.7, C₁₃ = 9.9, C₃₃ = 43.8, C₄₄ = 8.4, C₆₆ = 7.3.", "A polycrystal, by Hill's mean: bulk modulus 19.2 GPa, shear modulus 10.6 GPa, Young's modulus 26.9 GPa, Poisson's ratio 0.27."]}, "run_times": {"this_calculation": ["The learned potential PET-OMat, finite-difference Hessian to precondition DFT's relaxation, 5 runs (12 atoms): 11 to 14 s each on 4 vCPUs (AMD EPYC), summing to 67 s.", "VASP, revTPSS relaxation in a fixed cell for the elastic constants, 4 runs (12 atoms, 245 k-points, 3 steps): 89 s to 3.8 min each on 16 vCPUs, summing to 9.6 min.", "VASP, revTPSS relaxation in a fixed cell for the elastic constants (12 atoms, 245 k-points, 1 step): 75 s on 4 vCPUs (Intel Xeon).", "Together these used 2.7 vCPU-hours."]}}